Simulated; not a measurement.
{"formula": "AgAsSe2", "space_group": "P3m1", "property": "electric field gradients and quadrupole couplings", "method": {"name": "r²SCAN+rVV10", "program": "dft", "known_error": "In our tests on 74 crystals, 83 quadrupole couplings of various elements lay typically 10% from the measured ones, and within 25% four times in five, though small ones can be far off."}, "notes": ["The gradients are for atoms at rest. Vzz is the tensor's principal value of largest size. A coupling is the size of eQVzz/h, for the isotope's tabulated quadrupole moment Q (Stone, IAEA, INDC(NDS)-0833, 2021). A site's number counts its element's sites in the structure's order.", "The remaining notes are on the crystal's structure and ground state.", "r²SCAN+rVV10 puts Cu's and Ag's filled d levels too high, so such a compound's gap is typically 0.6 to 1.1 eV too narrow, and can close."], "caution": "The crystal's structure or ground state is in some doubt; see the notes after the results.", "values": {"sites": {"Ag": {"Vzz_1e21_V_per_m2": 0.88, "asymmetry": 0.0}, "As": {"Vzz_1e21_V_per_m2": -11.9, "asymmetry": 0.0, "Vzz_axis": "along c (towards a neighbouring Se)", "isotope": "75As", "quadrupole_coupling_size_MHz": 89.6, "highest_NQR_line_MHz": 44.8}, "Se1": {"Vzz_1e21_V_per_m2": -29.7, "asymmetry": 0.0}, "Se2": {"Vzz_1e21_V_per_m2": 32.6, "asymmetry": 0.0}}}, "structure": {"cell": {"a": 4.473, "c": 6.129}, "sites": [["Ag", "1a", 0, 0, 0], ["As", "1b", "1/3", "2/3", 0.4946], ["Se", "1a", 0, 0, 0.5717], ["Se", "1b", "1/3", "2/3", 0.1124]], "relaxed_in": "r²SCAN+rVV10", "starting_structure": "a calculated one from the Alexandria database"}, "ground_state": {"method": "r²SCAN+rVV10", "program": "dft", "energy_above_hull_meV_per_atom": 120, "magnetic_order": "none"}, "notes_on_the_results": {"notes": ["By Löwdin's projections, As's p orbital along the axis of Vzz holds 0.98 electrons, and the two across it 0.93 each on average. These counts move charge from anions to cations, so they compare only between sites with like neighbours, and to about 0.03 electron. In our tests an imbalance of under 0.2 electron followed the gradient poorly.", "The remaining notes are on the crystal's structure and ground state.", "The crystal lies 120 meV per atom above another structure of this formula, one built by analogy with a form of AgAsS₂, in space group R-3.", "Another structure of this formula, a measured one (COD 1509200) in space group R-3m, lies 77 meV per atom below the crystal."]}, "run_times": {"this_property": ["r²SCAN+rVV10 single point with electric field gradients (4 atoms, 450 k-points): 15 s on 4 vCPUs (Intel Xeon).", "r²SCAN+rVV10 single point (4 atoms, 450 k-points): 26 s on 4 vCPUs (Intel Xeon).", "Together these used 2.7 vCPU-minutes."]}}